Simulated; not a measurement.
{"formula": "Cs3LaDy2Se6", "space_group": "C2/m", "property": "Bader charges", "method": {"name": "r²SCAN+rVV10, with Bader's analysis of the density", "program": "our DFT code", "known_error": "In our tests on ten compounds of lanthanides with 4f in the core, our DFT code's charge on the lanthanide was 0.03 to 0.08 e higher than VASP's, and no other element's differed by more."}, "notes": ["A Bader charge is not an oxidation state: in a salt it's usually smaller, and in an alloy it also counts how the atoms share the space.", "Our own script averages the atoms' charges, and gives any maximum of the density on a bond between two like atoms of a non-metal or metalloid to those atoms.", "The remaining notes are on the crystal's structure and ground state.", "Dy is calculated as trivalent, with its 4f electrons held in the core, so their moment and levels are left out. Its PAW file is pslibrary's, regenerated with an added f projector that was set by agreement with VASP.", "The gap in r²SCAN+rVV10 is usually too narrow, but the 4f levels that are left out, above all Pr's and Tb's, can really lie inside a wide gap, and make the real one narrower still."], "structure": {"cell": {"a": 7.424, "b": 12.855, "c": 8.68, "beta": 106.57}, "sites": [["Cs", "2a", 0, 0, 0], ["Cs", "4g", 0, 0.3362, 0], ["La", "2d", 0, 0.5, 0.5], ["Dy", "4h", 0, 0.167, 0.5], ["Se", "4i", 0.2165, 0, 0.6876], ["Se", "8j", 0.2361, 0.327, 0.689]], "relaxed_in": "r²SCAN+rVV10", "starting_structure": "a calculated one from the Alexandria database"}, "values": {"mean_charges_e": {"Cs": 0.77, "La": 1.86, "Dy": 1.9, "Se": -1.33}, "mean_basin_volumes_Å3": {"Cs": 37.5, "La": 22.2, "Dy": 16.9, "Se": 38.1}}, "ground_state": {"method": "r²SCAN+rVV10", "program": "our DFT code", "energy_above_hull_meV_per_atom": 8, "magnetic_order_without_4f_moments": "none"}, "run_times": {"this_property": ["Our DFT code, r²SCAN+rVV10 single point with Bader charges (12 atoms, 100 k-points): 9 s on 16 vCPUs (AMD EPYC)."]}}